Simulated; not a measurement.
{"formula": "TlGaSe2", "space_group": "C2/c", "property": "an insulator's band gap by Slater's half-occupation idea, a semilocal stand-in for GW", "method": {"name": "the DFT-1/2 method, starting from the crystal as relaxed in r²SCAN+rVV10", "program": "VASP 6.6.1; Quantum ESPRESSO 7.5 for the free atoms' tabulated potentials", "run_in": "PBEsol-1/2", "in_general": "Ferreira, Marques and Teles's method (2008) adds to PBEsol the change in an atom's potential on losing half an electron, cut off to give the widest gap. It is self-consistent, without spin–orbit coupling. Against Tran and Blaha's measured gaps (2017), ours average 0.3 eV too wide for 32 semiconductors (at worst 1.0), and too narrow for five wide-gap oxides (0.5), seven wide-gap halides (1.0), and copper(I) oxide and halides (0.9). Quantum ESPRESSO's atomic code gives that change in the potential, and VASP the levels. Our own scripts trim the change, add it to the PAW data, choose the shells and radii, and find the band edges.", "caveats": ["Its base functional and its rule for d shells were kept here partly because the alternatives overshot measured gaps further, and this crystal may have been among those compared."]}, "structure": {"cell": {"a": 10.753, "b": 10.746, "c": 15.628, "beta": 100.84}, "sites": [["Tl", "8f", 0.0471, 0.2002, 0.391], ["Tl", "8f", 0.2165, 0.4426, 0.119], ["Ga", "8f", 0.0999, 0.1839, 0.6622], ["Ga", "8f", 0.1475, 0.4311, 0.8405], ["Se", "4e", 0, 0.4337, 0.25], ["Se", "4e", 0, 0.9546, 0.25], ["Se", "8f", 0.0499, 0.306, 0.9361], ["Se", "8f", 0.2045, 0.0632, 0.5667], ["Se", "8f", 0.2391, 0.1936, 0.2469]], "relaxed_in": "r²SCAN+rVV10", "starting_structure": "a measured one from the Crystallography Open Database"}, "values": {"band_gap_in_PBEsol-1/2_in_eV": 2.41, "excess_of_the_least_direct_gap_over_the_band_gap_in_PBEsol-1/2_in_eV": 0}, "notes_on_the_results": {"notes": ["Band gap in PBEsol-1/2, by VASP, on the structure that r²SCAN+rVV10 gave: 2.41 eV, direct, at Γ.", "In plain PBEsol, the valence top's projection on the atoms' orbitals is 68% Se p and 25% Tl s. Half an electron was taken from each of Se 4p and Tl 6s.", "The radii were scanned on a coarser k-mesh, where plain PBEsol gives a gap of 1.13 eV. Each shell was scanned with the other kept shells corrected. With Se 4p's potential cut off at 1.59, 1.86 and 2.18 Å, the gap is 2.21, 2.40 and 2.24 eV, against 1.29 without it, so 1.87 Å was taken, at the peak of a curve through those. With Tl 6s's potential cut off at 1.29, 1.51 and 1.77 Å, the gap is 2.34, 2.40 and 2.34 eV, against 2.09 without it, so 1.51 Å was taken.", "With the correction, the projection is 68% Se p and 26% Tl s at the valence top, and 39% Ga s, 20% Se p, 20% Se s and 18% Tl p at the conduction bottom.", "Band gap in r²SCAN+rVV10 itself, by our DFT code in the ground state: 1.52 eV, indirect, from Γ to a point near k = (0, 0.24, 0). Here k is in the reciprocal axes of the conventional cell."]}, "run_times": {"this_calculation": ["VASP, PBEsol-1/2 ground state and band-edge search, with the coarser runs that choose the correction (32 atoms, 16 k-points): 83 min on 16 vCPUs (AMD EPYC)."]}}